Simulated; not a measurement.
{"title": "On GaF₃(01-12) with one added GaF₃ unit, one Ga atom takes 3 acac in exchange for the surface's halide", "sort": "ligand exchange", "process": "A model of a step in thermal atomic layer etching. Materials and reagents are varied systematically, so this pair needn't be a known or workable etch.", "surface": "GaF₃(01-12) with one added GaF₃ unit. The reacting atom is the added Ga. It starts with 6 F as neighbours, of which 1 F is terminal.", "notation": "Each energy is that of its equation's right side less the left, so it's negative where energy is released. What isn't in square brackets is a gas. acac is acetylacetonate.", "series": [{"series": "On fluorides and fluorinated surfaces, a metal atom takes 3 acac in exchange for the surface's halide", "what_changes": "the surface", "here": "GaF₃(01-12) with one added GaF₃ unit"}, {"series": "On surfaces of GaF₃, a metal atom takes 3 acac in exchange for the surface's halide", "what_changes": "the face or the site", "here": "GaF₃(01-12) with one added GaF₃ unit"}, {"series": "On GaF₃(01-12) with one added GaF₃ unit, one Ga atom takes 3 of an anionic ligand in exchange for the surface's halide", "what_changes": "the ligand", "here": "acac"}, {"series": "On GaF₃(01-12) with one added GaF₃ unit, one Ga atom takes one acac after another", "what_changes": "their number", "here": 3}, {"series": "On fluorides and fluorinated surfaces, a metal atom takes as many acac as its valence", "what_changes": "the surface", "here": "GaF₃(01-12) with one added GaF₃ unit"}], "method": {"slab": "The slab was cut from the crystal, at r²SCAN+rVV10's lattice, as a stoichiometric and nonpolar one whose ending the learned potential PET-MAD chose. Both its sides were relaxed in r²SCAN+rVV10 before its lowest atoms were held. One formula unit was then put on top, in the lowest place that the potential found, as a model of a rough surface. For this record DFT relaxed all but the 56 held atoms of the slab's 196 (Ga₄₉F₁₄₇), in a periodic cell of 14.21 by 14.21 Å at 86° (2.01 nm²) that is 32.5 Å high.", "dft": "Plane-wave PAW DFT in our DFT code, with a cutoff of 570 eV (around which the plane waves fade out), the Γ point alone, Gaussian smearing of 0.02 eV and a dipole correction. Each gas is one molecule in a box, at the same cutoff. Structures were converged on r²SCAN+rVV10's own forces, to 0.03 eV/Å unless a doubt says otherwise, by our optimiser, in which a learned potential only chooses the next point. Each energy is then a single point with a search for lower electronic states, magnetic ones included. The values in HSE06-D3(BJ), rev-vdW-DF2, RPBE and ωB97M-V are such single points on r²SCAN+rVV10's structures, and not those methods' own minima or saddles. RPBE has no dispersion term, so can put a state that dispersion binds, as it does a large adsorbed molecule, far too high.", "search": "Each changed surface was searched with the potential PET-MAD-S 1.6, learned from r²SCAN without spin, with D3(BJ) added, in 432 to 528 relaxations from random starts, short hot dynamics, ligands placed anew and hops of anions. Only forms in which every ligand is whole and bonded to the reacting atom, and no other metal atom has moved by over 1.6 Å, were counted. Those counts include a deeper search, from new starts and with more moves of anions, for the surface with 2 acac on its Ga atom and 2 F fewer, the surface with 3 acac on its Ga atom and 3 F fewer and the surface without its Ga atom and 3 F. The vacancy was also searched without the limit on moves, which gained 0.1 eV at most. More starts were then made from these states' forms and their relatives' (with other ligands, or more or fewer, on this slab or a like one), and most were first relaxed and ranked with a second learned potential. Such a start led DFT to the given form of [the surface with 3 acac on its Ga atom and 3 F fewer]. This record's counts and times leave out that ranking, and the starts that weren't kept. Molecules' shapes and spins were searched with the learned potential OrbMol-v2. DFT relaxed the lowest one or few of each, and its own lowest is given. A lower form may exist.", "crystal": "The bulk crystal is GaF₃ in the space group R-3c, relaxed in r²SCAN+rVV10, with a 5×5×5 mesh of k-points."}, "known_errors": ["This sort missed our check against the temperatures at which chlorosilanes and TiCl₄ begin to etch fluoride powders, which tests only an order. Over 17 cases, the energy of an atom's whole removal from one flat face in r²SCAN+rVV10 put 28 of 38 like pairs (74%) in the measured order, where the mark was 75% and chance gives 50%. Those cases rest on seven slabs, and no other ligand or sort of surface was tested.", "A search with twice the effort and another seed led DFT to a form of one of the changed surfaces over 0.1 eV lower in 11 of 46 repeated cases (by up to 1.33 eV). Those repeats were made without any deeper search. On halides, slabs with 1.5 to 2.1 times the atoms changed 12 cases' energies by 0.076 eV on average (2.1% of their mean size), and by at most 0.22. VASP, on the same structures and where it found the same total moments, changed 26 cases' energies by 0.035 eV on average (1.3% of their mean size), and by at most 0.18. A finer k-mesh changed 24 cases' energies by 0.007 eV on average (0.2% of their mean size), and by at most 0.08.", "With two or more ligands on the atom, one search alone can miss a far lower form. ", "Molecules and crystals passed our check of the changes between like cases, against measured or tabulated enthalpies, which include the vibrations that these energies lack. r²SCAN+rVV10's mean errors, with their shares of the enthalpies' mean size, were 0.17 eV (5%) for 19 sublimations of halides, 0.10 eV (9%) for 13 gaseous dimers and adducts, 0.31 eV (33%) for 9 gas reactions that each exchange two to four F for Cl (half of it from InF₃ alone) and 0.33 eV (35%) for 4 reactions that form gaseous acetylacetonates. In the first two groups its values mostly lie above the enthalpies. On r²SCAN+rVV10's structures the four shares were 4, 8, 50 and 52% in HSE06-D3(BJ); 11, 10, 39 and 46% in rev-vdW-DF2; 43, 42, 41 and 53% in RPBE; 4, 5, 35 and 24% in ωB97M-V.", "Energies are electronic ones, extrapolated to no smearing, with no zero-point, thermal or entropy terms and no spin–orbit coupling. They hold for this slab and coverage, and the slab's size wasn't varied for this case.", "These are differences between minima. No barrier was calculated, nor any decomposition of the ligands, and each gas is the one written molecule, though some would condense or form larger ones."], "values": [{"quantity": "energy to take up the last ligand from its acid", "definition": "[the surface with 2 acac on its Ga atom and 2 F fewer] + Hacac → [the surface with 3 acac on its Ga atom and 3 F fewer] + HF", "eV": {"r²SCAN+rVV10": -0.13, "HSE06-D3(BJ)": 0.01, "rev-vdW-DF2": 0.15, "RPBE": 1.48, "ωB97M-V": -0.27}, "agreement": "The 4 methods with dispersion disagree on the sign, and span 0.42 eV, at least twice the size of r²SCAN+rVV10's value. RPBE, without dispersion, has the opposite sign to r²SCAN+rVV10."}, {"quantity": "energy for the atom to leave with its ligands", "definition": "[the surface with 3 acac on its Ga atom and 3 F fewer] → [the surface without its Ga atom and 3 F] + Ga(acac)₃", "eV": {"r²SCAN+rVV10": 3.5, "HSE06-D3(BJ)": 3.04, "rev-vdW-DF2": 2.62, "RPBE": -0.53, "ωB97M-V": 3.55}, "agreement": "The 4 methods with dispersion agree on the sign, and span 0.93 eV, or 27% of r²SCAN+rVV10's value. RPBE, without dispersion, has the opposite sign to r²SCAN+rVV10."}, {"quantity": "energy for the atom to leave as its plain halide", "definition": "[the starting surface] → [the surface without its Ga atom and 3 F] + GaF₃", "eV": {"r²SCAN+rVV10": 3.0, "HSE06-D3(BJ)": 2.49, "rev-vdW-DF2": 2.16, "RPBE": 0.95, "ωB97M-V": 2.8}, "agreement": "The 4 methods with dispersion agree on the sign, and span 0.84 eV, or 28% of r²SCAN+rVV10's value. RPBE, without dispersion, has the same sign as r²SCAN+rVV10."}, {"quantity": "energy of the whole removal from this site", "definition": "[the starting surface] + 3 Hacac → [the surface without its Ga atom and 3 F] + Ga(acac)₃ + 3 HF", "eV": {"r²SCAN+rVV10": 1.72, "HSE06-D3(BJ)": 1.33, "rev-vdW-DF2": 1.26, "RPBE": 0.78, "ωB97M-V": 1.43}, "agreement": "The 4 methods with dispersion agree on the sign, and span 0.46 eV, or 27% of r²SCAN+rVV10's value. RPBE, without dispersion, has the same sign as r²SCAN+rVV10."}, {"quantity": "energy of the whole removal from the bulk crystal", "definition": "[one Ga atom's share of the bulk crystal] + 3 Hacac → Ga(acac)₃ + 3 HF", "eV": {"r²SCAN+rVV10": 1.65, "HSE06-D3(BJ)": 1.37, "rev-vdW-DF2": 1.32, "RPBE": 0.98, "ωB97M-V": 1.38}, "agreement": "The 4 methods with dispersion agree on the sign, and span 0.33 eV, or 20% of r²SCAN+rVV10's value. RPBE, without dispersion, has the same sign as r²SCAN+rVV10."}, {"quantity": "energy to take up the last ligand from another reagent", "definition": "[the surface with 2 acac on its Ga atom and 2 F fewer] + Sn(acac)₂ → [the surface with 3 acac on its Ga atom and 3 F fewer] + SnF(acac)", "eV": {"r²SCAN+rVV10": -0.35, "HSE06-D3(BJ)": -0.21, "rev-vdW-DF2": -0.11, "RPBE": 0.92, "ωB97M-V": -0.41}, "agreement": "The 4 methods with dispersion agree on the sign, and span 0.30 eV, or 86% of r²SCAN+rVV10's value. RPBE, without dispersion, has the opposite sign to r²SCAN+rVV10."}, {"quantity": "energy of the whole removal from this site by that reagent", "definition": "[the starting surface] + 3 Sn(acac)₂ → [the surface without its Ga atom and 3 F] + Ga(acac)₃ + 3 SnF(acac)", "eV": {"r²SCAN+rVV10": 1.03, "HSE06-D3(BJ)": 0.64, "rev-vdW-DF2": 0.47, "RPBE": -0.92, "ωB97M-V": 0.98}, "agreement": "The 4 methods with dispersion agree on the sign, and span 0.56 eV, or 54% of r²SCAN+rVV10's value. RPBE, without dispersion, has the opposite sign to r²SCAN+rVV10."}], "notes": ["In the search for the surface with 2 acac on its Ga atom and 2 F fewer, the learned potential met a form 0.14 eV below its own lowest, in which a ligand was no longer bonded to the reacting atom, and which DFT didn't calculate. That form was passed over, so the state may be metastable."], "states": {"about": "All of these are r²SCAN+rVV10's, unless a key names another method. An atom's number is its place in the cell, and a bonded neighbour is any atom within about 1.3 times the sum of the covalent radii. A slab's gap and edges are those of the whole thin slab at its k-points, surface states and underside included, so they aren't the material's own. Where a molecule has no bound empty level, its LUMO is a state of its box. The dipole is the whole cell's, and is positive where its positive end is on top. Numbers differ from state to state. Positions are those of the reacting atom, its ligands and their bonded neighbours, or of the atoms around a vacancy, with the vacuum along +z.", "each": [{"state": "the starting surface", "formula": "Ga₄₉F₁₄₇", "bonded_neighbours_Å": {"Ga193": "F195 1.72, F194 1.91, F196 1.93, F177 1.97, F184 1.98, F172 2.29"}, "bonds_that_tie_it_to_the_surface_Å": {"Ga193": [1.91, 1.93, 1.97, 1.98, 2.29]}, "bader_charges_e": {"Ga193": 2.18}, "gap_eV": {"r²SCAN+rVV10": 4.47, "HSE06-D3(BJ)": 6.02}, "band_edges_from_the_vacuum_eV": {"r²SCAN+rVV10": {"highest_filled": -10.18, "lowest_empty": -5.71}, "HSE06-D3(BJ)": {"highest_filled": -11.37, "lowest_empty": -5.35}}, "dipole_e_Å": 0.08, "positions_Å": "F172 0.56 9.53 14.96; F177 -1.67 8.30 16.71; F184 1.10 10.98 16.79; Ga193 -0.15 9.48 17.13; F194 -1.40 10.79 16.54; F195 -0.20 9.50 18.85; F196 1.08 8.05 16.71"}, {"state": "the surface with 2 acac on its Ga atom and 2 F fewer", "formula": "Ga₄₉C₁₀H₁₄O₄F₁₄₅", "other_starts_relaxed_by_dft_lie_higher_by_eV": [0.56, 0.57, 0.58], "bonded_neighbours_Å": {"Ga193": "O209 1.82, O201 1.85, O195 1.89, F194 1.89, F184 2.04"}, "bonds_that_tie_it_to_the_surface_Å": {"Ga193": [1.89, 2.04]}, "ligands'_bonds_to_metal_atoms_Å": ["acac: O195–Ga193 1.89, O201–Ga193 1.85", "acac: O209–Ga193 1.82, O215–Ga47 1.89"], "rise_from_its_starting_place_Å": 0.94, "bader_charges_e": {"Ga193": 2.1, "O195": -1.22, "O201": -1.22, "O209": -1.26, "O215": -1.23, "sum over the ligands": -1.11}, "gap_eV": {"r²SCAN+rVV10": 2.47, "HSE06-D3(BJ)": 3.35}, "dipole_e_Å": 1.77}, {"state": "the surface with 3 acac on its Ga atom and 3 F fewer", "formula": "Ga₄₉C₁₅H₂₁O₆F₁₄₄", "other_starts_relaxed_by_dft_lie_higher_by_eV": [0.55, 0.85, 0.95, 0.95], "bonded_neighbours_Å": {"Ga192": "O228 1.87, O208 1.91, O214 1.92, O194 1.96, F193 1.87"}, "bonds_that_tie_it_to_the_surface_Å": {"Ga192": [1.87]}, "ligands'_bonds_to_metal_atoms_Å": ["acac: O194–Ga48 1.99, O194–Ga192 1.96, O200–Ga47 1.92", "acac: O208–Ga192 1.91, O214–Ga192 1.92", "acac: O222–Ga44 1.88, O228–Ga192 1.87"], "rise_from_its_starting_place_Å": 0.82, "bader_charges_e": {"Ga192": 2.07, "O194": -1.25, "O200": -1.26, "O208": -1.21, "O214": -1.25, "O222": -1.26, "O228": -1.24, "sum over the ligands": -1.78}, "gap_eV": {"r²SCAN+rVV10": 2.66, "HSE06-D3(BJ)": 3.54}, "band_edges_from_the_vacuum_eV": {"r²SCAN+rVV10": {"highest_filled": -5.66, "lowest_empty": -3.0}, "HSE06-D3(BJ)": {"highest_filled": -6.13, "lowest_empty": -2.6}}, "dipole_e_Å": 3.08, "positions_Å": "Ga44 1.25 7.72 14.96; Ga47 1.65 14.83 14.91; Ga48 1.51 11.29 14.97; Ga192 -0.20 11.17 17.95; F193 -1.59 11.05 16.71; O194 1.39 11.67 16.92; C195 2.52 11.69 17.70; C196 3.00 10.38 18.20; C197 3.11 12.86 18.08; C198 2.70 14.20 17.76; C199 3.03 15.28 18.73; O200 2.00 14.48 16.77; H201 3.96 10.48 18.70; H202 2.28 9.95 18.90; H203 3.10 9.67 17.39; H204 3.94 12.77 18.77; H205 4.06 15.19 19.07; H206 2.87 16.26 18.28; H207 2.37 15.17 19.60; O208 -0.72 12.99 18.18; C209 -0.43 13.76 19.17; C210 -0.73 15.20 18.97; C211 0.13 13.32 20.37; C212 0.48 12.00 20.63; C213 1.07 11.59 21.94; O214 0.34 11.04 19.78; H215 -0.14 15.57 18.12; H216 -0.50 15.79 19.86; H217 -1.77 15.33 18.67; H218 0.30 14.05 21.15; H219 2.07 11.18 21.76; H220 0.47 10.79 22.37; H221 1.13 12.42 22.64; O222 1.92 7.44 16.69; C223 1.64 6.90 17.81; C224 2.66 5.94 18.32; C225 0.52 7.20 18.60; C226 -0.26 8.34 18.56; C227 -1.46 8.48 19.45; O228 0.04 9.32 17.78; H229 2.79 5.13 17.60; H230 2.41 5.53 19.30; H231 3.62 6.47 18.38; H232 0.29 6.49 19.39; H233 -2.32 8.65 18.80; H234 -1.34 9.34 20.11; H235 -1.62 7.59 20.05"}, {"state": "Hacac", "formula": "C₅H₈O₂", "bonded_neighbours_Å": {"H1": "O8 1.03"}, "bader_charges_e": {"H1": 0.65, "O8": -1.2}}, {"state": "HF", "formula": "HF", "bonded_neighbours_Å": {"H1": "F2 0.92"}, "bader_charges_e": {"H1": 0.72, "F2": -0.72}}, {"state": "the surface without its Ga atom and 3 F", "formula": "Ga₄₈F₁₄₄", "other_starts_relaxed_by_dft_lie_higher_by_eV": [0.28, 0.46], "bonded_neighbours_Å": {"F172": "Ga44 1.84, Ga48 1.94", "F184": "Ga48 1.74", "F177": "Ga15 1.74", "Ga44": "F173 1.83, F96 1.84, F172 1.84, F171 1.85, F175 1.85", "Ga29": "F78 1.83, F135 1.84, F116 1.84, F77 1.85, F97 1.85"}, "gap_eV": {"r²SCAN+rVV10": 4.49, "HSE06-D3(BJ)": 6.03}, "dipole_e_Å": 0.01, "positions_Å": "Ga29 -2.14 11.32 14.68; Ga44 1.17 7.77 14.68; F172 1.01 9.45 15.44; F177 -2.69 8.33 16.70; F184 1.10 11.87 16.70"}, {"state": "Ga(acac)₃", "formula": "GaC₁₅H₂₁O₆", "bonded_neighbours_Å": {"Ga1": "O16 1.95, O22 1.95, O2 1.96, O30 1.96, O36 1.96, O8 1.96"}, "bader_charges_e": {"Ga1": 2.09, "O2": -1.23, "O8": -1.24, "O16": -1.23, "O22": -1.23, "O30": -1.24, "O36": -1.23}, "homo_lumo_gap_eV": {"r²SCAN+rVV10": 3.7, "HSE06-D3(BJ)": 4.53}, "positions_Å": "Ga1 10.62 9.77 10.06; O2 10.84 8.56 8.54; C3 10.01 7.67 8.16; C4 10.48 6.82 7.02; C5 8.75 7.45 8.71; C6 8.19 8.21 9.75; C7 6.81 7.90 10.24; O8 8.77 9.18 10.34; H9 11.41 6.33 7.30; H10 9.75 6.07 6.73; H11 10.70 7.46 6.16; H12 8.15 6.66 8.30; H13 6.84 7.70 11.31; H14 6.18 8.79 10.10; H15 6.36 7.06 9.72; O16 12.47 10.35 9.83; C17 12.85 11.38 9.20; C18 14.33 11.63 9.24; C19 12.02 12.26 8.49; C20 10.64 12.11 8.36; C21 9.86 13.10 7.55; O22 9.95 11.18 8.89; H23 14.62 12.53 8.71; H24 14.85 10.77 8.81; H25 14.65 11.71 10.28; H26 12.49 13.10 8.00; H27 9.10 13.56 8.19; H28 9.33 12.57 6.76; H29 10.49 13.87 7.11; O30 10.40 10.99 11.57; C31 10.49 10.68 12.80; C32 10.17 11.79 13.76; C33 10.87 9.43 13.30; C34 11.24 8.34 12.50; C35 11.66 7.05 13.15; O36 11.25 8.33 11.23; H37 10.29 11.49 14.80; H38 9.14 12.11 13.59; H39 10.81 12.64 13.55; H40 10.91 9.30 14.37; H41 11.65 7.11 14.24; H42 12.67 6.80 12.81; H43 11.00 6.25 12.81"}, {"state": "GaF₃", "formula": "GaF₃", "bonded_neighbours_Å": {"Ga1": "F4 1.72, F2 1.72, F3 1.72"}, "bader_charges_e": {"Ga1": 2.07, "F4": -0.69}}, {"state": "Sn(acac)₂", "formula": "SnC₁₀H₁₄O₄", "bonded_neighbours_Å": {"Sn1": "O8 2.15, O22 2.15, O2 2.26, O16 2.26"}, "bader_charges_e": {"Sn1": 1.45, "O22": -1.25}}, {"state": "SnF(acac)", "formula": "SnC₅H₇O₂F", "bonded_neighbours_Å": {"Sn1": "F2 1.96, O9 2.13, O3 2.13"}, "bader_charges_e": {"Sn1": 1.44, "F2": -0.76, "O9": -1.25}}]}, "run_times": ["r²SCAN+rVV10 relaxation in our DFT code, with the learned potential PET-MAD choosing the steps, 16 runs (192 to 235 atoms): 109 to 1,224 s each on 16 vCPUs (AMD EPYC, AMD EPYC 9755, Intel Xeon).", "r²SCAN+rVV10 single point in our DFT code, with a search for lower electronic states, 16 runs (192 to 235 atoms): 132 to 714 s each on 16 vCPUs (AMD EPYC, AMD EPYC 9755, Intel Xeon, Intel Xeon 6975P-C).", "search for low forms with the learned potential PET-MAD and D3(BJ), 10 runs (192 to 235 atoms): 2,551 to 9,995 s each on 16 vCPUs (AMD EPYC, Intel Xeon).", "rev-vdW-DF2 single point in our DFT code, with a search for lower electronic states, 5 runs (192 to 235 atoms): 103 to 333 s each on 16 vCPUs (AMD EPYC, AMD EPYC 9755, Intel Xeon).", "RPBE single point in our DFT code, with a search for lower electronic states, 5 runs (192 to 235 atoms): 83 to 270 s each on 16 vCPUs (AMD EPYC, AMD EPYC 9755, Intel Xeon).", "HSE06-D3(BJ) single point in our DFT code, with a search for lower electronic states, 3 runs (192 to 196 atoms): 747 to 936 s each on 16 vCPUs (Intel Xeon).", "a run of our DFT code that needed more memory, 3 runs (192 to 196 atoms): 757 to 2,303 s each on 16 vCPUs (AMD EPYC, Intel Xeon).", "ωB97M-V single point in our DFT code, with a search for lower electronic states, 3 runs (192 to 196 atoms): 1,040 to 5,273 s each on 32 vCPUs (AMD EPYC, Intel Xeon).", "HSE06-D3(BJ) single point in our DFT code, with a search for lower electronic states, 2 runs (222 to 235 atoms): 28 to 29 s each on one H100.", "ωB97M-V single point in our DFT code, with a search for lower electronic states, 2 runs (222 to 235 atoms): 79 to 88 s each on one H100.", "search for a molecule's low forms with the learned potential OrbMol-v2, 6 runs (2 to 43 atoms): 16 to 932 s each on 8 vCPUs (AMD EPYC).", "r²SCAN+rVV10 relaxation of a molecule in our DFT code, with the learned potential OrbMol-v2 choosing the steps, 6 runs (2 to 43 atoms): 12 to 823 s each on 16 vCPUs (AMD EPYC).", "r²SCAN+rVV10 single point of a molecule in our DFT code, with a search for lower electronic states, 4 runs (2 to 16 atoms): 29 to 53 s each on 8 vCPUs (AMD EPYC).", "rev-vdW-DF2 single point of a molecule in our DFT code, with a search for lower electronic states, 4 runs (2 to 16 atoms): 18 to 34 s each on 8 vCPUs (AMD EPYC).", "RPBE single point of a molecule in our DFT code, with a search for lower electronic states, 4 runs (2 to 16 atoms): 9 to 20 s each on 8 vCPUs (AMD EPYC).", "HSE06-D3(BJ) single point of a molecule in our DFT code, with a search for lower electronic states, 4 runs (15 to 43 atoms): 13 to 19 s each on one H200.", "ωB97M-V single point of a molecule in our DFT code, with a search for lower electronic states, 4 runs (15 to 43 atoms): 21 to 34 s each on one H200.", "HSE06-D3(BJ) single point of a molecule in our DFT code, with a search for lower electronic states, 2 runs (2 to 4 atoms): 19 to 23 s each on 8 vCPUs (AMD EPYC).", "ωB97M-V single point of a molecule in our DFT code, with a search for lower electronic states, 2 runs (2 to 4 atoms): 61 to 66 s each on 8 vCPUs (AMD EPYC).", "r²SCAN+rVV10 single point of a molecule in our DFT code, with a search for lower electronic states, 2 runs (29 to 43 atoms): 47 to 74 s each on 16 vCPUs (AMD EPYC).", "rev-vdW-DF2 single point of a molecule in our DFT code, with a search for lower electronic states, 2 runs (29 to 43 atoms): 32 to 44 s each on 16 vCPUs (AMD EPYC).", "RPBE single point of a molecule in our DFT code, with a search for lower electronic states, 2 runs (29 to 43 atoms): 17 to 26 s each on 16 vCPUs (AMD EPYC).", "r²SCAN+rVV10 single point of the bulk crystal in our DFT code, with a search for lower electronic states (8 atoms): 5 s on 16 vCPUs (AMD EPYC).", "rev-vdW-DF2 single point of the bulk crystal in our DFT code, with a search for lower electronic states (8 atoms): 5 s on 16 vCPUs (AMD EPYC).", "RPBE single point of the bulk crystal in our DFT code, with a search for lower electronic states (8 atoms): 4 s on 16 vCPUs (AMD EPYC).", "HSE06-D3(BJ) single point of the bulk crystal in our DFT code, with a search for lower electronic states (8 atoms): 56 s on 16 vCPUs (AMD EPYC).", "ωB97M-V single point of the bulk crystal in our DFT code, with a search for lower electronic states (8 atoms): 18 s on one H200."]}